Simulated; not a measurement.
{"formula": "La2AuZn3", "space_group": "Pmm2", "property": "Mössbauer parameters", "of": {"nucleus": "197Au"}, "method": {"name": "r²SCAN", "program": "dft", "known_error": "Those of linear gold(I) were 11 to 38% too small, and those of square-planar gold(III) up to 1.9 mm/s off, most of all where the measured one is near zero."}, "notes": ["Spin–orbit coupling is left out, which can move the gradients at and beside Au. In our tests it moved some heavy elements' by next to nothing, and Bi's in Bi₂Se₃ by over half.", "The line was fitted to shifts from −1.47 to +2.45 mm/s, so one outside that range may be further off."], "values": {"sites": {"Au": {"isomer_shift_mm_per_s": null, "quadrupole_splitting_mm_per_s": 4.86, "Vzz_1e21_V_per_m2": 45.5, "asymmetry": 0.22, "Vzz_axis": "along a"}}}, "structure": {"cell": {"a": 3.792, "b": 4.568, "c": 8.011}, "sites": [["La", "1a", 0, 0, 0], ["La", "1b", 0, 0.5, 0.4899], ["Au", "1c", 0.5, 0, 0.3323], ["Zn", "1c", 0.5, 0, 0.6704], ["Zn", "1d", 0.5, 0.5, 0.1528], ["Zn", "1d", 0.5, 0.5, 0.8263]], "relaxed_in": "r²SCAN", "starting_structure": "a guess, made by putting other elements into a known structure and scaling its cell"}, "ground_state": {"method": "r²SCAN", "program": "dft", "energy_above_hull_meV_per_atom": 15, "magnetic_order": "none"}, "notes_on_the_results": {"notes": ["The parameters are for atoms at rest. Velocities are for the γ ray of 77.3 keV. The splitting has the sign of eQVzz, for the ground level's tabulated quadrupole moment Q of +547 mb (Stone, IAEA, INDC(NDS)-0833, 2021).", "At Au the isomer shift comes out as +5.91 mm/s.", "By Löwdin's projections in the DFT code, Au's d orbitals hold 9.62 electrons, and dxy + dx²−y² − (dxz + dyz)/2 − dz² is −0.02, with z along the axis of Vzz. These counts move charge from anions to cations, so they compare only between sites with like neighbours, and to about 0.03 electron. A positive imbalance makes Vzz more positive, but uneven p orbitals, which aren't counted, often outweigh it.", "The isomer shift is against a source in Pt, from the density at the nucleus by a straight line that is fitted to the measured shifts of 12 sites. It misses those by nearly a fifth of their range, so the shift isn't given as a value."]}, "run_times": {"this_property": ["r²SCAN single point with electric field gradients (6 atoms, 2,912 k-points): 2.6 min on 4 vCPUs (Intel Xeon).", "r²SCAN single point with electric field gradients on a coarser k-mesh as a check (6 atoms, 1,404 k-points): 35 s on 4 vCPUs (Intel Xeon).", "r²SCAN single point (6 atoms, 630 k-points): 1.8 min on 4 vCPUs (Intel Xeon).", "Together these used 20 vCPU-minutes."]}}